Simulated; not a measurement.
{"formula": "Rb3Sc3PaTe8", "space_group": "R-3m", "property": "magnetic ground state among collinear orders", "method": {"name": "r²SCAN+rVV10", "program": "dft", "known_error": "On compounds of Ce, Yb and the actinides in our tests, it told rightly whether a magnet has a net moment or is an antiferromagnet in 29 of 41, and gave moments to 30 of 43 that have no magnetic order. Its competing phases and elements may have used any of our builds. Put on one zero, their energies agreed within 0.13 meV per atom in nine of ten, but about one magnetic run in fifty ended in another state."}, "notes": ["The moments are spins alone, and a site's is that within a sphere whose radius is about 0.4 of its atom's shortest bond.", "The values with spin–orbit coupling rest on a further run, with no atom moved and the spins started along c. All the others leave it out.", "Few compounds of Pa have been made, so a missing competing phase is likelier than usual.", "A partly filled 5f shell has several states in r²SCAN, and a calculation can end in one that is up to 0.1 eV per atom above the lowest, with another gap and another ranking of the magnetic orders.", "The moments on protactinium are the spins alone, without the orbital moment, which opposes the spin and is usually as large or larger. The real moments on protactinium, and their order, may be quite different, or they may vanish.", "The ground state's two gaps alone don't show whether spin–orbit coupling has inverted the bands.", "With spin–orbit coupling a gap in r²SCAN+rVV10 is usually too narrow, unless the bands are inverted, so it needn't be nearer the real one than the gap without."], "caution": "Some of these results are doubtful; see the notes after them.", "values": {"magnetic_order": "ferromagnetic", "kind_of_order_is_decided_in_this_method": false, "net_moment_μB_per_formula_unit": 1.0, "magnetisation_T": 0.021, "site_moments_μB": {"Pa": 1.05}, "with_spin_orbit": {"sizes_of_spin_moments_μB": {"Pa": 0.95}, "net_spin_moment_μB_per_formula_unit": 0.93}, "without_it_on_the_same_k_points": {"sizes_of_spin_moments_μB": {"Pa": 1.05}, "net_spin_moment_μB_per_formula_unit": 1.0}}, "structure": {"cell": {"a": 8.587, "c": 25.493}, "sites": [["Rb", "9d", 0.5, 0, 0.5], ["Sc", "9e", 0.5, 0, 0], ["Pa", "3a", 0, 0, 0], ["Te", "6c", 0, 0, 0.2699], ["Te", "18h", 0.159, 0.841, 0.6007]], "relaxed_in": "r²SCAN+rVV10", "starting_structure": "a calculated one from the Alexandria database"}, "ground_state": {"method": "r²SCAN+rVV10", "program": "dft", "energy_above_hull_meV_per_atom": 2}, "notes_on_the_results": {"notes": ["By their coarse meshes of k-points, the list's energies can be several meV off.", "The magnetic order is undecided, since the lowest states are too close to rank with confidence. One of them has opposed spins and no net moment, and the values are for another.", "No state is clearly lower than this one, of those found from six collinear starts. The list's distances and energies, per Pa, are from rougher runs with fewer k-points, on the structure relaxed from parallel spins. With the full k-points, and relaxed only where that promised a gain, the best other state lies 0.1 meV per Pa lower. That is so slight that parallel spins are shown by convention. The list leaves out further states, from +115 up.", "In r²SCAN+rVV10, a gap as narrow as this crystal's is often half the real one, or less."]}}